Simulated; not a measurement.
{"formula": "Na5Np3O12", "space_group": "P-62m", "property": "Mössbauer parameters", "of": {"nucleus": "237Np"}, "method": {"name": "r²SCAN", "program": "dft", "known_error": "In our tests its isomer shifts missed 6 measured ones by 6 mm/s on average, of a range of 92."}, "notes": ["The parameters are for atoms at rest. They are calculated with harder PAW data than usual. Velocities are for the γ ray of 59.54 keV. They are calculated without the U, on the structure and in the magnetic order that r²SCAN+U gave. The coupling is eQVzz, for the ground level's tabulated quadrupole moment Q of +3886 mb (Stone, IAEA, INDC(NDS)-0833, 2021). A site's number counts its element's sites in the structure's order.", "The isomer shift is against NpAl₂, from the density at the nucleus by a straight line that is fitted to the measured shifts of 6 sites. So few sites, of which only one is in a metal, make the known error itself unsure. The one of Np(VI) was missed by 16 mm/s when it was left out of the fit. We haven't compared this nucleus's calculated couplings with measured ones.", "Spin–orbit coupling is left out, which can move the gradients at and beside Np. In our tests it moved some heavy elements' by next to nothing, and Bi's in Bi₂Se₃ by over half.", "The gradients are those of the magnetic state, whose order, uneven filling of the orbitals or slight distortion can give a site a gradient or an asymmetry that the structure's symmetry forbids.", "The remaining notes are on the crystal's structure and ground state.", "The ground state's moments on neptunium are the spins alone, without the orbital moments that spin–orbit coupling brings. The real moments on neptunium, and their order, may be quite different, or they may vanish.", "r²SCAN+U can choose the wrong magnetic order, or give one to a crystal that really has none.", "With a U, an order of the f orbitals can distort a crystal far more than it really does."], "caution": "The crystal's structure or ground state is in some doubt; see the notes after the results.", "structure": {"cell": {"a": 9.571, "c": 6.934}, "sites": [["Na", "4h", "1/3", "2/3", 0.2484], ["Na", "6i", 0.2902, 0, 0.2505], ["Np", "3f", 0.6652, 0, 0], ["Np", "3g", 0.6651, 0, 0.5], ["O", "6i", 0.5319, 0, 0.2555], ["O", "6i", 0.799, 0, 0.2557], ["O", "6j", 0.216, 0.442, 0], ["O", "6k", 0.2169, 0.4426, 0.5]], "relaxed_in": "r²SCAN+U (U = 1 eV on Np)", "starting_structure": "a calculated one from the Alexandria database"}, "values": {"sites": {"Np1": {"isomer_shift_mm_per_s": -53, "quadrupole_coupling_mm_per_s": null}, "Np2": {"isomer_shift_mm_per_s": -70, "quadrupole_coupling_mm_per_s": null}}, "mean_isomer_shift_mm_per_s": -62}, "ground_state": {"method": "r²SCAN+U", "program": "dft", "energy_above_hull_meV_per_atom": 48, "magnetic_order": "ferromagnetic", "kind_of_order_is_decided_in_this_method": false}, "notes_on_the_results": {"notes": ["At Np1 the calculation gives a quadrupole coupling eQVzz of −193.75 mm/s, from Vzz = −99.0 along c and η = 0.20, with Vzz in 10²¹ V/m².", "At Np2 the calculation gives a quadrupole coupling eQVzz of −221.09 mm/s, from Vzz = −113 along c and η = 0.37, with Vzz in 10²¹ V/m².", "No quadrupole coupling is given as a value, since the f shell may be partly filled, and this calculation can't be relied on for which of its orbitals are filled.", "No hyperfine field is given, since at Np it usually comes mostly from the 5f electrons' orbital moment, which needs spin–orbit coupling.", "The remaining notes are on the crystal's structure and ground state.", "The crystal's relaxation began in space group P-62m with 20 atoms in the primitive cell, and didn't keep that symmetry.", "The magnetic order is undecided, since the runs disagree on how the lowest states rank.", "The electrons with a U may settle in several states, and this is the lowest that a search found in this cell.", "The ground state's Fermi level lies less than 0.1 eV above a gap of about 0.5 eV, with 1 electron between them for every 40 atoms, and about 0.1 eV below a gap of about 1.1 eV, with 2 holes between them for every 40 atoms.", "The crystal comes out as a metal with its U, which suits insulators: a U favours moments, and an order of charges or orbitals that would open a gap can be missed."]}, "run_times": {"this_property": ["r²SCAN single point, 2 runs (40 atoms, spin-polarised): 1.9 min (36 k-points) and 2.3 min (189 k-points) on 16 vCPUs.", "r²SCAN single point with electric field gradients, 2 runs (40 atoms, spin-polarised, 800 eV cutoff): 5.1 min (150 k-points) and 29 min (288 k-points) on 16 vCPUs.", "Together these used 10 vCPU-hours."]}}